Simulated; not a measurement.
{"material": "amorphous SiO₂/largely crystalline HfO₂ with an oxide layer of 75% Nb and 25% Sr", "family": "dipole layers between amorphous silica and largely crystalline hafnia", "design": {"dopant": "Sr", "codopant": "Nb", "share": 75}, "added_cations_1e14_per_cm2": {"Nb": 5.44, "Sr": 1.81}, "method": "Learned potentials made this structure. NEP89 quenched the two films, and PET-MAD relaxed them, and then, with every mass set to 25 u, melted the middle of the stack at 5000 K, held it at 3200 K for 4.5 ps, cooled it to 1400 K in 9 ps and then to 100 K, and relaxed it. r²SCAN at 500 eV (PAW, Γ point, dipole correction) then relaxed it for up to 12 steps, towards 0.12 eV/Å. Atoms tagged 0 stayed where the potentials put them, and those tagged 2 moved as one body. The undoped stacks' and crystalline oxides' values were calculated beforehand in the DFT code, with the same PAW files. A threshold shift is the vacuum step of a blank, which is the same stack with a layer of HfO₂, less this stack's.", "check_against_measurements": "This method missed its check: for six elements, differences between mean shifts were 0.32 V off, where 0.25 was allowed and predicting no change gives 0.44. That supports a large change's direction, and not its size. The other quantities are unchecked. No measured shift was compared for Nb. Measured with Sr alone, in other stacks: the most negative of five caps of unknown dose (Kirsch et al., Applied Physics Letters, 2008), whose shifts were 0.25 to 0.6 V in size (Sivasubramani et al., VLSI Symposium 2007).", "limits": "There is no silicon channel, gate metal or fixed charge, and the layer was put at the interface by hand. The potentials have no explicit long-range electrostatics. PET-MAD's energies favour large dipoles more than r²SCAN's do, so it probably exaggerates differences between layers. The slab's free faces can set its gap. The melt's height is fixed by an assumed volume for each oxide, which the added thickness mostly repeats.", "note": "This is one small glass. Its step scatters from glass to glass by 0.6 to 1.2 V, depending on the layer, so only the mean of many is a prediction. A state's shares are as the DFT code divides it among the atoms, and another division would give other shares.", "zero_of_the_shifts": "The blank only adds HfO₂ to HfO₂, which should shift nothing, yet its vacuum step lies 0.26 ± 0.05 V from that of the stack with no layer, for an unknown cause. So the zero of these shifts is unsure by about that much, and those from the blank were mostly more negative than the measured ones.", "threshold_shift_of_all_cells_V": {"mean": -0.516, "standard_error": 0.071, "cells": 128, "mean_from_the_stack_with_no_layer": -0.252}, "r2SCAN": {"vacuum_step_hafnia_less_silica_eV": -0.436, "slab_gap_eV": 2.572, "highest_filled_state_shares": {"Si": 0.0, "O": 0.95, "Hf": 0.05, "Nb": 0.0, "Sr": 0.0}, "lowest_empty_state_shares": {"Si": 0.01, "O": 0.32, "Hf": 0.01, "Nb": 0.66, "Sr": 0.0}, "threshold_shift_V": -0.96, "largest_force_left_eV_per_angstrom": 0.091, "dopants": {"Nb": {"effective_coordination_number": 4.64, "oxygen_bond_angstrom": 1.922, "share_of_its_oxygens_on_Si": 0.32, "share_of_its_oxygens_on_Hf": 0.48}, "Sr": {"effective_coordination_number": 5.8, "oxygen_bond_angstrom": 2.555, "share_of_its_oxygens_on_Si": 0.17, "share_of_its_oxygens_on_Hf": 0.58}}, "Si_O_Si_bridges": 43, "oxygens_on_one_Si": 10, "O_O_bonds": 0}, "structure_from_the_learned_potentials": {"cell_angstrom": [10.5, 10.5, 29.0], "elements": "Si O O Si O O O O O O O O O O Si O O O O Si O Si O Si O O O Si O O Si O Si Si O O O O O Si O O Si Si Si Si Si O O O O O O Si Si O O O Si Si Si Si O O O O O O Si Si O O O O Hf O O Hf Hf O O Hf O O O O O Hf Hf O O Hf Hf O O Hf O O O O O Hf O O O Hf Hf Hf O O Hf O O O Hf O O O O O O O O Hf O Hf Hf Hf Hf O O O O O O O O Hf Hf Hf Hf O O O O O Nb O O O Nb O Nb O O O O Nb Sr O O O O O Nb Sr Nb O O", "tags": "1001111100110100100000001010110110011001000101000001100100111100111110012212212222211111122211212111212122211212122211221122112121112212122211111111111111111111111111111", "positions_angstrom": [[5.582, 5.181, 9.666], [6.033, 1.217, 6.082], [3.886, 8.082, 8.398], [3.275, 3.461, 10.609], [3.262, 3.166, 12.219], [0.836, 6.494, 11.646], [10.27, 0.398, 9.564], [5.189, 8.366, 12.436], [4.447, 2.524, 7.808], [1.002, 2.716, 5.045], [4.753, 3.9, 10.187], [7.253, 1.967, 10.508], [8.086, 0.843, 7.767], [1.348, 7.846, 9.428], [3.244, 1.565, 8.338], [6.092, 9.52, 7.614], [2.37, 4.754, 10.268], [9.304, 9.105, 7.816], [6.905, 5.936, 5.81], [1.547, 9.244, 5.649], [5.449, 5.414, 8.061], [9.769, 4.477, 8.277], [0.288, 3.91, 7.177], [2.596, 6.413, 5.772], [6.582, 10.479, 12.155], [10.462, 9.365, 5.369], [7.935, 9.956, 9.966], [6.982, 0.121, 6.784], [1.472, 5.473, 15.71], [5.09, 6.499, 10.508], [2.14, 1.703, 5.66], [9.528, 7.925, 13.632], [4.287, 7.161, 11.764], [4.805, 9.402, 8.585], [7.857, 9.764, 5.716], [9.002, 3.318, 9.15], [2.947, 8.013, 11.403], [8.753, 5.523, 7.587], [1.642, 5.239, 5.174], [7.98, 3.437, 10.424], [5.622, 3.816, 5.909], [9.032, 7.354, 5.753], [8.516, 5.862, 6.023], [7.705, 0.553, 11.142], [4.952, 2.414, 6.258], [0.05, 0.134, 11.165], [9.152, 8.893, 6.181], [4.192, 6.049, 5.752], [2.104, 0.169, 5.108], [2.278, 7.878, 5.067], [9.487, 4.816, 5.162], [2.859, 2.109, 9.806], [0.412, 9.088, 11.477], [5.515, 5.344, 6.425], [2.284, 7.912, 8.149], [5.131, 9.641, 10.156], [2.138, 6.531, 7.327], [2.01, 1.713, 7.296], [8.949, 10.358, 8.753], [1.379, 7.887, 11.029], [0.868, 5.08, 10.807], [5.314, 8.176, 16.662], [3.814, 0.082, 8.176], [1.738, 9.137, 7.252], [0.002, 5.302, 9.47], [1.301, 0.925, 11.778], [3.853, 5.986, 12.788], [3.944, 0.355, 12.327], [5.082, 9.882, 11.762], [0.465, 4.179, 5.587], [3.65, 2.209, 5.31], [2.787, 0.316, 14.765], [7.298, 10.119, 23.889], [2.05, 3.108, 23.906], [7.275, 8.312, 19.773], [2.05, 10.112, 23.894], [4.494, 6.605, 23.955], [2.096, 8.21, 19.776], [5.923, 3.108, 22.415], [9.738, 3.112, 23.952], [7.298, 3.115, 23.882], [0.678, 10.113, 22.422], [9.739, 6.615, 23.946], [0.696, 9.85, 16.793], [6.331, 7.554, 15.633], [0.658, 1.471, 18.394], [1.18, 4.955, 18.253], [2.362, 5.049, 19.922], [7.304, 4.904, 19.778], [2.05, 6.615, 23.905], [4.494, 3.103, 23.95], [0.68, 3.114, 22.431], [10.138, 6.44, 18.075], [3.705, 2.575, 14.409], [10.063, 4.863, 22.137], [4.957, 10.457, 18.651], [2.086, 8.36, 21.942], [1.097, 10.019, 20.327], [5.962, 9.885, 20.266], [4.001, 1.524, 19.597], [7.334, 8.362, 21.937], [7.522, 1.713, 16.097], [10.061, 8.364, 22.131], [0.798, 6.588, 20.184], [2.089, 4.865, 21.949], [8.592, 8.363, 23.519], [3.342, 1.355, 23.528], [5.205, 3.031, 18.281], [6.254, 6.611, 20.343], [7.336, 4.87, 21.933], [2.046, 1.235, 19.818], [4.493, 10.105, 23.953], [8.49, 6.668, 19.155], [9.739, 10.113, 23.945], [8.589, 1.363, 23.516], [7.333, 1.364, 21.931], [1.585, 7.454, 17.744], [5.948, 8.517, 18.127], [10.062, 1.366, 22.132], [4.806, 1.356, 22.131], [3.804, 1.55, 17.212], [5.917, 3.402, 20.169], [4.812, 4.859, 22.14], [3.342, 8.355, 23.528], [6.019, 4.44, 13.667], [2.379, 9.062, 16.433], [8.59, 4.863, 23.52], [9.659, 0.102, 17.72], [5.924, 10.109, 22.42], [1.28, 3.153, 20.208], [6.323, 1.218, 17.926], [1.675, 8.012, 14.869], [2.086, 1.368, 21.943], [4.81, 8.357, 22.137], [6.514, 4.54, 17.957], [7.3, 6.614, 23.899], [6.178, 0.611, 14.92], [0.68, 6.614, 22.428], [5.929, 6.609, 22.425], [3.345, 4.856, 23.533], [10.185, 3.324, 18.507], [3.39, 6.731, 19.858], [3.031, 9.611, 18.588], [3.567, 4.398, 18.261], [4.55, 9.671, 16.395], [8.522, 3.593, 11.946], [0.088, 6.986, 14.688], [8.98, 3.802, 19.892], [8.462, 10.44, 16.112], [0.493, 3.928, 11.83], [9.809, 3.479, 13.381], [7.083, 4.744, 10.08], [2.77, 5.704, 16.905], [3.872, 7.364, 16.758], [9.852, 5.172, 14.103], [5.724, 2.827, 16.088], [0.885, 2.375, 13.89], [2.437, 1.447, 13.23], [7.358, 5.222, 15.791], [8.548, 2.793, 14.678], [9.154, 0.592, 11.944], [4.058, 5.052, 15.58], [8.897, 2.057, 17.548], [9.384, 4.782, 17.318], [4.516, 1.234, 15.559], [7.545, 9.153, 14.24], [4.295, 4.421, 13.812], [9.625, 7.234, 16.266], [8.82, 9.365, 18.99]]}, "structure_after_r2SCAN": {"cell_angstrom": [10.5, 10.5, 29.0], "elements": "Si O O Si O O O O O O O O O O Si O O O O Si O Si O Si O O O Si O O Si O Si Si O O O O O Si O O Si Si Si Si Si O O O O O O Si Si O O O Si Si Si Si O O O O O O Si Si O O O O Hf O O Hf Hf O O Hf O O O O O Hf Hf O O Hf Hf O O Hf O O O O O Hf O O O Hf Hf Hf O O Hf O O O Hf O O O O O O O O Hf O Hf Hf Hf Hf O O O O O O O O Hf Hf Hf Hf O O O O O Nb O O O Nb O Nb O O O O Nb Sr O O O O O Nb Sr Nb O O", "tags": "1001111100110100100000001010110110011001000101000001100100111100111110012212212222211111122211212111212122211212122211221122112121112212122211111111111111111111111111111", "positions_angstrom": [[5.585, 5.166, 9.664], [6.033, 1.217, 6.082], [3.886, 8.082, 8.398], [3.285, 3.449, 10.598], [3.27, 3.121, 12.192], [0.862, 6.436, 11.647], [10.316, 0.395, 9.524], [5.225, 8.323, 12.419], [4.447, 2.524, 7.808], [1.002, 2.716, 5.045], [4.768, 3.875, 10.179], [7.258, 1.944, 10.493], [8.086, 0.843, 7.767], [1.372, 7.815, 9.439], [3.244, 1.565, 8.338], [6.092, 9.52, 7.614], [2.397, 4.75, 10.235], [9.304, 9.105, 7.816], [6.905, 5.936, 5.81], [1.547, 9.244, 5.649], [5.449, 5.414, 8.061], [9.769, 4.477, 8.277], [0.288, 3.91, 7.177], [2.596, 6.413, 5.772], [6.667, 10.407, 12.124], [10.462, 9.365, 5.369], [7.995, 9.949, 9.961], [6.982, 0.121, 6.784], [1.704, 5.259, 15.515], [5.09, 6.482, 10.495], [2.14, 1.703, 5.66], [9.664, 7.733, 13.54], [4.302, 7.113, 11.78], [4.805, 9.402, 8.585], [7.857, 9.764, 5.716], [8.988, 3.3, 9.105], [2.952, 7.964, 11.44], [8.753, 5.523, 7.587], [1.642, 5.239, 5.174], [7.983, 3.417, 10.394], [5.622, 3.816, 5.909], [9.032, 7.354, 5.753], [8.516, 5.862, 6.023], [7.76, 0.548, 11.13], [4.952, 2.414, 6.258], [0.107, 0.107, 11.12], [9.152, 8.893, 6.181], [4.192, 6.049, 5.752], [2.104, 0.169, 5.108], [2.278, 7.878, 5.067], [9.487, 4.816, 5.162], [2.851, 2.107, 9.794], [0.394, 9.044, 11.44], [5.515, 5.344, 6.425], [2.284, 7.912, 8.149], [5.179, 9.607, 10.137], [2.138, 6.531, 7.327], [2.01, 1.713, 7.296], [8.977, 10.369, 8.739], [1.388, 7.844, 11.041], [0.894, 5.032, 10.794], [5.458, 7.917, 16.479], [3.814, 0.082, 8.176], [1.738, 9.137, 7.252], [-0.002, 5.277, 9.48], [1.393, 0.845, 11.704], [3.943, 5.918, 12.8], [4.05, 0.332, 12.281], [5.163, 9.833, 11.739], [0.465, 4.179, 5.587], [3.65, 2.209, 5.31], [2.85, 0.159, 14.647], [7.488, 9.814, 23.72], [2.24, 2.802, 23.738], [7.434, 8.008, 19.604], [2.24, 9.807, 23.725], [4.683, 6.299, 23.786], [2.276, 7.916, 19.612], [6.112, 2.803, 22.246], [9.927, 2.806, 23.784], [7.487, 2.81, 23.714], [0.867, 9.808, 22.254], [9.929, 6.31, 23.777], [0.853, 9.58, 16.645], [6.467, 7.288, 15.438], [0.824, 1.173, 18.234], [1.368, 4.689, 18.076], [2.537, 4.739, 19.768], [7.493, 4.613, 19.626], [2.24, 6.31, 23.736], [4.683, 2.797, 23.781], [0.869, 2.809, 22.263], [10.3, 6.168, 17.944], [3.827, 2.418, 14.329], [10.252, 4.557, 21.968], [5.135, 10.168, 18.49], [2.276, 8.055, 21.774], [1.27, 9.713, 20.152], [6.131, 9.579, 20.096], [4.177, 1.236, 19.44], [7.524, 8.057, 21.769], [7.661, 1.438, 15.988], [10.251, 8.059, 21.962], [0.981, 6.289, 20.014], [2.279, 4.56, 21.781], [8.782, 8.058, 23.351], [3.532, 1.05, 23.359], [5.367, 2.762, 18.154], [6.416, 6.31, 20.165], [7.526, 4.565, 21.765], [2.22, 0.931, 19.65], [4.683, 9.8, 23.784], [8.645, 6.36, 19.006], [9.929, 9.808, 23.777], [8.779, 1.058, 23.348], [7.523, 1.058, 21.762], [1.744, 7.198, 17.587], [6.129, 8.243, 17.928], [10.251, 1.061, 21.964], [4.996, 1.051, 21.962], [3.956, 1.22, 17.066], [6.096, 3.112, 20.014], [5.001, 4.554, 21.971], [3.532, 8.049, 23.36], [6.11, 4.248, 13.506], [2.541, 8.822, 16.278], [8.779, 4.557, 23.351], [9.816, -0.183, 17.565], [6.113, 9.803, 22.251], [1.46, 2.857, 20.03], [6.485, 0.938, 17.769], [1.836, 7.802, 14.705], [2.276, 1.062, 21.774], [5.0, 8.051, 21.968], [6.713, 4.226, 17.802], [7.489, 6.309, 23.73], [6.316, 0.361, 14.781], [0.87, 6.308, 22.259], [6.118, 6.304, 22.256], [3.535, 4.551, 23.364], [10.369, 3.034, 18.316], [3.557, 6.418, 19.649], [3.209, 9.326, 18.429], [3.734, 4.088, 18.114], [4.705, 9.4, 16.186], [8.583, 3.566, 11.884], [0.235, 6.793, 14.572], [9.194, 3.54, 19.704], [8.624, 10.183, 15.95], [0.568, 3.833, 11.78], [9.869, 3.324, 13.308], [7.089, 4.731, 10.07], [2.916, 5.462, 16.798], [4.021, 7.114, 16.613], [9.917, 4.989, 14.067], [5.856, 2.554, 15.951], [0.948, 2.25, 13.856], [2.507, 1.362, 13.191], [7.508, 4.969, 15.647], [8.625, 2.603, 14.57], [9.226, 0.624, 11.901], [4.294, 4.829, 15.532], [9.053, 1.779, 17.407], [9.591, 4.524, 17.13], [4.661, 1.009, 15.405], [7.658, 8.909, 14.1], [4.402, 4.288, 13.743], [9.811, 7.02, 16.164], [8.997, 9.029, 18.802]]}, "run_times": ["melt and quench of 2 cells with the learned potential PET-MAD, 64 runs (169 atoms): 2,205 to 4,944 s each on 4 vCPUs (AMD EPYC, Intel Xeon).", "r²SCAN relaxation, 128 runs (169 atoms): 111 to 1,099 s each on 16 vCPUs (AMD EPYC, Intel Xeon).", "HSE06 single point, 4 runs (169 atoms): 455 to 618 s each on 16 vCPUs (AMD EPYC)."]}